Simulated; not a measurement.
{"formula": "La8Au2C", "space_group": "C2/m", "property": "magnetic ground state among collinear orders", "method": {"name": "r²SCAN", "program": "dft", "known_error": "On metals with no moment on V to Ni or in an f shell in our tests, it told rightly whether a magnet has a net moment or is an antiferromagnet in 4 of 7, gave moments to 7 of 18 that have no magnetic order, and made weak magnets' moments several times too large. Its competing phases and elements may have used any of our builds. Put on one zero, their energies agreed within 0.13 meV per atom in nine of ten, but about one magnetic run in fifty ended in another state."}, "notes": ["The moments are spins alone, and a site's is that within a sphere whose radius is about 0.4 of its atom's shortest bond.", "A label such as La1 counts that element's sites, in the structure's order.", "The values leave out spin–orbit coupling.", "r²SCAN can give a metal moments that are too large, or that the real one lacks, and can choose the wrong order."], "caution": "Some of these results are doubtful; see the notes after them.", "structure": {"cell": {"a": 19.222, "b": 3.954, "c": 9.366, "beta": 94.43}, "sites": [["La", "4i", 0.0924, 0, 0.528], ["La", "4i", 0.1346, 0, 0.9863], ["La", "4i", 0.2824, 0, 0.6651], ["La", "4i", 0.4835, 0, 0.8072], ["Au", "4i", 0.3329, 0, 0.2588], ["C", "2a", 0, 0, 0]], "relaxed_in": "r²SCAN", "starting_structure": "a calculated one from the Alexandria database"}, "values": {"magnetic_order": "antiferromagnetic", "kind_of_order_is_decided_in_this_method": true, "net_moment_μB_per_formula_unit": 0.0, "site_moments_μB": {"La1": [0.12, -0.12], "La2": [0.08, -0.08], "La3": [0.11, -0.11], "La4": [0.05, -0.05], "C": [0.06, -0.06]}, "list_of_orders": [{"order": "the ground state's order (spins opposed in all of the La1–La1 pairs at 3.51 Å, none of the La1–La3 pairs at 3.62 Å and none of the La1–La1 pairs at 6.37 Å)", "energy_meV_per_magnetic_atom": -4.7}, {"order": "spins opposed in none of the La1–La1 pairs at 3.51 Å, half of the La1–La3 pairs at 3.62 Å and half of the La1–La1 pairs at 6.37 Å", "energy_meV_per_magnetic_atom": -3.7}, {"order": "parallel spins on La3 with La1, La2 and La4 opposed", "energy_meV_per_magnetic_atom": -0.3}, {"order": "parallel spins", "energy_meV_per_magnetic_atom": 0}]}, "ground_state": {"method": "r²SCAN", "program": "dft", "energy_above_hull_meV_per_atom": 42}, "notes_on_the_results": {"notes": ["By their coarse meshes of k-points, the list's energies can be several meV off.", "Spins are opposed in all of the La1–La1 pairs at 3.55 Å and in none of the La1–La3 pairs at 3.69 Å.", "This is the lowest state found from 14 collinear starts. The list's distances and energies, per magnetic atom, are from rougher runs with fewer k-points, on the structure relaxed from parallel spins. With the two compared states relaxed and with the full k-points, this state lies 7.9 meV per magnetic atom below the state that is the list's zero. Most of the moment lies outside the spheres of the atoms that count as magnetic, so these energies aren't couplings between those atoms' spins. The list leaves out further states, from +0.8 up. The atoms that count as magnetic here are 3/4 of the La."]}}